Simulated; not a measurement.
{"formula": "LaCu5Al7", "space_group": "Imm2", "property": "optical response and colour of a metal", "method": {"name": "r²SCAN", "program": "dft", "known_error": "In our tests on 21 metals, its reflectance near 633 nm missed the measured one by 4 percentage points in the median, but by 19 to 28 in copper, TiN and AuAl₂, and in an earlier test by 38 in VN."}, "notes": ["The spectrum is that of independent particles, without local fields or spin–orbit coupling. The free electrons' damping isn't calculated, but taken as 0.1 eV. The transitions between bands are smeared by 0.1 eV, and their lifetimes, which would smooth peaks and dips, are left out.", "A reflectance is a flat surface's at normal incidence, and the colour is that of its mirror reflection in daylight. They and ε are means over polarisations. The film is free-standing and has that mean ε, and the sunlight is AM1.5G. The sphere is far smaller than the wavelength, and a value for a range is a mean over photon energy.", "r²SCAN puts the filled d bands of Cu too high, so any transitions from them begin too low, in a true metal by some tenths of an eV. r²SCAN misplaces the f levels of La, so the transitions from or to them are unreliable.", "The lowest plasmon is taken as the first energy at which ε₁ rises through zero with an ε₂ under 2, or under 5 if that zero is sharp. The strongest peak of energy loss can lie far higher. Over 8 eV ε₁ often grazes zero, so the plasmon can be many eV wide, and another zero could have counted. Its energy hasn't been tested against measurement."], "values": {"unscreened_plasma_energy_of_free_electrons_eV": 4.74, "least_unscreened_plasma_energy_over_polarisations_eV": 4.28, "polarisation_of_plasmon_and_onset": "along a", "lowest_plasmon_eV": 15.03, "interband_onset_eV": null, "reflectance_percent": {"450 nm": 65, "550 nm": 63, "633 nm": 62, "650 nm": 62}, "permittivity_at_633_nm": {"ε1": -2.1, "ε2": 33}, "interband_ε2": {"0.5 eV": 69, "0.75 eV": 43, "1 eV": 32, "1.25 eV": 30, "1.5 eV": 34, "2 eV": 32, "3 eV": 18, "5 eV": 8.2}, "plasmonic_quality_−ε1/ε2_at_633_nm": 0.06, "colour_CIELAB": {"L*": 83, "a*": 0, "b*": -1, "C*": 1}, "sunlight_absorbed_by_an_opaque_piece_percent": 36, "daylight_through_a_10_nm_film_percent": 14, "width_of_hyperbolic_range_eV": 0.0, "absorption_of_a_small_sphere_in_water_um2_per_um3": {"400 to 700 nm": 10, "700 to 1350 nm": 4.0}, "mean_interband_ε2_from_800_to_2500_nm": 38}, "structure": {"cell": {"a": 5.104, "b": 8.823, "c": 8.744}, "sites": [["La", "2a", 0, 0, 0], ["Cu", "2b", 0, 0.5, 0.2707], ["Cu", "8e", 0.2488, 0.2518, 0.7503], ["Al", "2a", 0, 0, 0.3522], ["Al", "2a", 0, 0, 0.6527], ["Al", "2b", 0, 0.5, 0.7307], ["Al", "4d", 0, 0.2825, 0.4956], ["Al", "4d", 0, 0.3505, 0.0099]], "relaxed_in": "r²SCAN", "starting_structure": "a calculated one from the Alexandria database"}, "ground_state": {"method": "r²SCAN", "program": "dft", "energy_above_hull_meV_per_atom": 12, "magnetic_order": "none"}, "notes_on_the_results": {"notes": ["The free electrons' plasma energy is 4.74 eV (5.4 along a, 4.5 along b and 4.3 along c). The plasmon is given for light polarised along a, where the crystal conducts best. With the transitions between bands, the lowest plasmon lies at 15.03 eV, where that polarisation's ε₁ rises through zero and ε₂, with the free electrons' part, is 0.53.", "For light polarised along a, the ε₂ of the transitions between bands is already over 1 at 0.3 eV, the lowest energy that is looked at, so no onset is given. A clear window, in which it stays under 1 just above the plasmon, is looked for only where the plasmon lies under 5 eV.", "At 633 nm, depending on the polarisation, it reflects 61% along a, 62% along b and 64% along c, a contrast of 3 points.", "The absorption of a small sphere of it in water has no strong, clear peak between 0.5 and 5 eV, but rises to 62 μm² per μm³ by 5 eV. The sphere's plasmon needs ε₁ near −3.5 and a small ε₂.", "From 0.89 eV to 1.90 eV, ε₁ is negative for one polarisation and positive for another. But to count as hyperbolic it has to be larger in size than ε₂ in both, and no such range is 0.05 eV wide. Within that stretch it comes nearest at 1.18 eV, where ε is −12 + 34i along a, 1.6 + 29i along b and 10 + 29i along c."]}, "run_times": {"this_property": ["r²SCAN single point with independent-particle optics (13 atoms, 320 k-points, 80-point k-mesh for the optics, 137 bands, k·p interpolation between the k-points): 1.9 min on 4 vCPUs (AMD EPYC)."]}}